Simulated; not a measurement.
{"step": "Ta(NH)Br5* + H* → Ta(NH)Br4* + HBr*", "face": "ε-TaN(10-11)", "about": "Part of a network of reactions for the thermal atomic layer deposition of TaN on itself. The slab was cut from the crystal at rev-vdW-DF2's lattice (a = 5.210, c = 2.913 Å), and is 9.2 Å thick, with its lowest 58% of atoms held and N outermost. In rev-vdW-DF2 it had the lowest surface energy of 12 endings with the film's own formula, of 4 low-index faces that aren't polar, each in its smallest cell. In rev-vdW-DF2's tests of this slab with Cl, CO and an adatom, a finer k-mesh than the energies' moved an energy of adsorption by up to 0.02 eV (0.7%), a wider cell (where the site was the same) by 0.006 eV (0.3%), and more held layers by 0.03 eV (1.1%), where the percentages are of those energies' mean size. Vibrations are taken on a rigid slab, so by the reduced mass the stretch of a bond to one of its N, other than H's, can be a quarter or more too low. The film is taken to be this form of the crystal, though it may grow in another, or be amorphous.", "method": "Plane-wave PAW DFT in our DFT code. rev-vdW-DF2 made the structures and vibrations, from starts that learned potentials proposed, and r²SCAN+rVV10, optB88-vdW and RPBE are single points on those structures. optB88-vdW is close kin to rev-vdW-DF2, so their agreement shows little, and RPBE has no dispersion, so it binds large fragments too weakly. A star marks what is adsorbed. Each fragment is alone in its cell on a clean face, where a film that grows is crowded and rough. Energies are electronic, with no zero-point energy unless they say so. The slab is Ta48N48, with its lowest 56 atoms held, in a cell of 1.12 nm² by 27.5 Å, with a dipole correction. Its k-mesh is 2×2 shifted for structures and 3×3 shifted for energies, which are extrapolated from a Gaussian smearing of 0.2 eV. Each energy had a search for lower electronic states. rev-vdW-DF2's also tested for a magnet, and the other methods have spin only where it found one. Reactants and products are each at their lowest found, and apart, from runs that aren't among those timed here.", "search": "The learned potential PET-MAD began 36 scans and 80 guesses with the bonds half made, and refined the lowest.", "known_errors": ["Against 9 binding energies of H, O and small molecules on Ru, Rh and Ir, derived from measurements, the mean absolute error was 0.33 eV (29% of the mean size) in rev-vdW-DF2, 0.49 (43%) in r²SCAN+rVV10, 0.33 (29%) in optB88-vdW and 0.29 (25%) in RPBE. In rev-vdW-DF2, all of them were too strong. RPBE's error is mostly that of NH₃ and two alkanes, which it binds too weakly or not at all. In rev-vdW-DF2, 7 differences between them of over 0.2 eV (0.61 on average) were 25% off, and 100% had the right sign. So rev-vdW-DF2 missed our pass mark (0.2 eV and 25%, with differences under 50% off and 85% right in sign). Trends between faces are barely tested. No measured case had a halogen, a precursor or a large ligand, or was on Mo or a compound.", "In all 26 whole reactions that were checked against tabulated enthalpies (of metal halides, carbonyls and RuO₄), all four methods put the way from the gaseous precursor to the film too far uphill, by a mean 1.6 to 1.9 eV a molecule (47% to 57% of the mean size). Their spread doesn't show this error, and how it's shared among the steps is unknown.", "A random 162 steps were searched again on PET-MAD alone, about three times as hard and from another seed. In rev-vdW-DF2 its top was over 0.1 eV lower (about 14% of a typical barrier) in 24, and that much higher in 11. Only 10 of the lower ones were converged saddles that lead to the products, and those were at most 0.5 eV lower.", "As a test of the program alone, VASP made r²SCAN+rVV10 single points on the same structures for 1099 steps of smaller fragments without spin. Its barriers differed from our DFT code's by a mean 0.004 eV (0.6% of their mean size), and by at most 0.03."], "outcome": "Its barrier is unknown, which doesn't show that the step is slow. The search with the potential found no path from these reactants to these products.", "reaction_energy_eV": {"rev-vdW-DF2": -0.12, "r²SCAN+rVV10": -0.13, "optB88-vdW": -0.1, "RPBE": -0.11, "range": "0.03 eV, 26% of their mean size (0.03 eV without RPBE)", "signs": "agree"}, "run_times": ["a search for a fragment's poses with the learned potential PET-MAD (104 atoms): 998 s on 16 vCPUs (AMD EPYC).", "a search for a step's saddles with the learned potential PET-MAD (105 atoms): 2,042 s on 16 vCPUs (Intel Xeon)."]}